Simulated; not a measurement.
{"formula": "FeNi14Ru", "space_group": "Amm2", "property": "electric field gradients and quadrupole couplings", "method": {"name": "r²SCAN", "program": "our DFT code", "known_error": "In our tests on 74 crystals, none a known magnet or with a U, 83 quadrupole couplings lay typically 10% from the measured ones, but small ones can be far off, and in four salts with nearly degenerate d orbitals Fe's Mössbauer splittings were mostly 1.6 to 3 times too large."}, "notes": ["The gradients are for atoms at rest. Vzz is the tensor's principal value of largest size. A coupling is the size of eQVzz/h, for the isotope's tabulated quadrupole moment Q (Stone, IAEA, INDC(NDS)-0833, 2021). A site's number counts its element's sites in the structure's order.", "The gradients are those of the magnetic state, whose order, uneven filling of the orbitals or slight distortion can give a site a gradient or an asymmetry that the structure's symmetry forbids. Where it makes a site's atoms differ, the largest is given. An NQR line leaves out the hyperfine field of that order, which would split it.", "The remaining notes are on the crystal's structure and ground state.", "r²SCAN puts the magnetic metals Cr, Fe and Co too low in energy beside many of their compounds, so one that has been made can seem unstable, most of all where that element is among its competing phases.", "r²SCAN can give a metal moments that are too large, or that the real one lacks, and can choose the wrong order."], "caution": "Some of these results are doubtful; see the notes after them.", "structure": {"cell": {"a": 8.127, "b": 4.974, "c": 8.624}, "sites": [["Fe", "2a", 0, 0, 0], ["Ni", "2b", 0.5, 0, 0.1682], ["Ni", "2b", 0.5, 0, 0.6678], ["Ni", "4c", 0.2501, 0, 0.8364], ["Ni", "4c", 0.2528, 0, 0.3346], ["Ni", "4d", 0, 0.2483, 0.2492], ["Ni", "4e", 0.5, 0.2502, 0.9166], ["Ni", "8f", 0.2534, 0.2477, 0.0857], ["Ru", "2a", 0, 0, 0.4995]], "relaxed_in": "r²SCAN", "starting_structure": "a calculated one from the Alexandria database"}, "values": {"sites": {"Fe": {"Vzz_1e21_V_per_m2": -3.24, "asymmetry": 0.01}, "Ni1": {"Vzz_1e21_V_per_m2": -1.77, "asymmetry": 0.15, "Vzz_axis": "along a", "isotope": "61Ni", "quadrupole_coupling_size_MHz": 6.93, "highest_NQR_line_MHz": 3.48}, "Ni2": {"Vzz_1e21_V_per_m2": 2.01, "asymmetry": 0.13, "Vzz_axis": "along a", "isotope": "61Ni", "quadrupole_coupling_size_MHz": 7.87, "highest_NQR_line_MHz": 3.94}, "Ni3": {"Vzz_1e21_V_per_m2": 2.35, "asymmetry": 0.52, "Vzz_axis": "at 38° to its shortest bond (to Ni)", "isotope": "61Ni", "quadrupole_coupling_size_MHz": 9.22, "highest_NQR_line_MHz": 4.81}, "Ni4": {"Vzz_1e21_V_per_m2": 2.04, "asymmetry": 0.0, "Vzz_axis": "at 51° to its shortest bond (to Ni)", "isotope": "61Ni", "quadrupole_coupling_size_MHz": 7.98, "highest_NQR_line_MHz": 3.99}, "Ni5": {"Vzz_1e21_V_per_m2": -0.4, "asymmetry": 0.54, "Vzz_axis": "at 76° to its shortest bond (to Ni)", "isotope": "61Ni", "quadrupole_coupling_size_MHz": 1.58, "highest_NQR_line_MHz": 0.826}, "Ni6": {"Vzz_1e21_V_per_m2": -0.63, "asymmetry": 0.79, "Vzz_axis": "along a", "isotope": "61Ni", "quadrupole_coupling_size_MHz": 2.47, "highest_NQR_line_MHz": 1.36}, "Ni7": {"Vzz_1e21_V_per_m2": -1.77, "asymmetry": 0.19, "Vzz_axis": "at 39° to its shortest bond (to Ni)", "isotope": "61Ni", "quadrupole_coupling_size_MHz": 6.92, "highest_NQR_line_MHz": 3.48}, "Ru": {"Vzz_1e21_V_per_m2": -2.45, "asymmetry": 0.12, "isotope": "101Ru", "quadrupole_coupling_size_MHz": 27.2, "highest_NQR_line_MHz": 8.14}}}, "ground_state": {"method": "r²SCAN", "program": "our DFT code", "energy_above_hull_meV_per_atom": 64, "magnetic_order": "ferromagnetic"}, "notes_on_the_results": {"notes": ["At Ni6, a coarser mesh of k-points changes the gradient by 8%.", "By Löwdin's projections, Ni2's d orbitals hold 8.79 electrons, and dxy + dx²−y² − (dxz + dyz)/2 − dz² is +0.06, with z along the axis of Vzz; Ni3's d orbitals hold 8.79 electrons, and dxy + dx²−y² − (dxz + dyz)/2 − dz² is +0.07, with z along the axis of Vzz; Ni4's d orbitals hold 8.79 electrons, and dxy + dx²−y² − (dxz + dyz)/2 − dz² is +0.04, with z along the axis of Vzz. These counts move charge from anions to cations, so they compare only between sites with like neighbours, and to about 0.03 electron. A positive imbalance makes Vzz more positive, but uneven p orbitals, which aren't counted, often outweigh it.", "The gradient at Ni1, Ni2, Ni3, Ni4, Ni5, Ni6 and Ni7 is less sure than the known error says. In our repeats of gradients over 0.3 × 10²¹ V/m² that passed our other checks, our DFT code's and VASP's sizes differed by over a quarter at 17 of 48 sites of Ni and 12 of 44 of Ir, against 4% of all others.", "At Fe and Ru, a coarser mesh of k-points may change the gradient by up to a quarter, or by 0.04 × 10²¹ V/m² where it is small.", "The remaining notes are on the crystal's structure and ground state.", "The ground state leaves out spin–orbit coupling, which is strong on Ru, and can change or remove the moments, and with them the order and any gap."]}, "run_times": {"this_property": ["Our DFT code, r²SCAN single point with electric field gradients, 2 runs (16 atoms, spin-polarised): 7.1 min (480 k-points) and 9.1 min (1,080 k-points) on 16 vCPUs (Intel Xeon).", "Our DFT code, r²SCAN single point (16 atoms, 1,296 k-points, spin-polarised): 7.9 min on 16 vCPUs (Intel Xeon).", "Together these used 6.4 vCPU-hours."]}}